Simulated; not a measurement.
{"formula": "SrBiO2Br", "space_group": "Cmcm", "property": "infrared spectrum", "method": {"name": "r²SCAN, from the harmonic vibrations at Γ and the Born charges", "program": "dft", "known_error": "In our tests of r²SCAN on 200 measured infrared and Raman lines of 41 crystals, half of the frequencies were within 1.6% and nine in ten within 7%, soft ones worst, but no intensity was compared with a measurement."}, "notes": ["By symmetry, the optical modes are 4Ag + 5B1g + 2B2g + 4B3g, seen in Raman spectra alone; 4B1u + 4B2u + 3B3u, seen in infrared spectra alone; and Au, seen in neither.", "Only a few kinds of bond are examined in naming a mode's motion, so it may also stretch others.", "The lines are at their harmonic, transverse frequencies. Stability away from Γ wasn't calculated. Intensities are areas, averaged over directions and for a mole of the formula as it's written. A relative one has the largest as 100, and is null where symmetry forbids the line. Brackets give the direction of the field that is absorbed. Only the main shares of the kinetic energy are given.", "The values leave out spin–orbit coupling.", "The remaining notes are on the crystal's structure and ground state.", "With spin–orbit coupling a gap in r²SCAN is usually too narrow, so it needn't be nearer the real one than the gap without."], "values": {"infrared_active_lines": 11, "strongest_line_cm-1": 310, "its_intensity_km_per_mol": 1348, "total_intensity_km_per_mol": 2804, "highest_polar_longitudinal_frequency_cm-1": 583, "lines": [{"frequency_cm-1": 63, "symmetry": "B3u (∥ a)", "relative_intensity": 3, "raman_active": false, "kinetic_energy": "Br 80%"}, {"frequency_cm-1": 72, "symmetry": "B1u (∥ c)", "relative_intensity": 4, "raman_active": false, "kinetic_energy": "Br 77%, Bi 22%"}, {"frequency_cm-1": 76, "symmetry": "Ag", "relative_intensity": null, "raman_active": true, "kinetic_energy": "Br 97%"}, {"frequency_cm-1": 83, "symmetry": "B2u (∥ b)", "relative_intensity": 4, "raman_active": false, "kinetic_energy": "Br 80%, Bi 15%"}, {"frequency_cm-1": 83, "symmetry": "B1g", "relative_intensity": null, "raman_active": true, "kinetic_energy": "Bi 48%, Br 46%"}, {"frequency_cm-1": 86, "symmetry": "B1g", "relative_intensity": null, "raman_active": true, "kinetic_energy": "Br 53%, Bi 45%"}, {"frequency_cm-1": 92, "symmetry": "B3g", "relative_intensity": null, "raman_active": true, "kinetic_energy": "Br 99%"}, {"frequency_cm-1": 102, "symmetry": "B1u (∥ c)", "relative_intensity": 0, "raman_active": false, "kinetic_energy": "Sr 68%, Bi 22%"}, {"frequency_cm-1": 120, "symmetry": "B1g", "relative_intensity": null, "raman_active": true, "kinetic_energy": "Sr 92%"}, {"frequency_cm-1": 120, "symmetry": "B3g", "relative_intensity": null, "raman_active": true, "kinetic_energy": "Sr 65%, Bi 33%"}, {"frequency_cm-1": 126, "symmetry": "B2u (∥ b)", "relative_intensity": 2, "raman_active": false, "kinetic_energy": "Sr 71%, Bi 27%"}, {"frequency_cm-1": 126, "symmetry": "Ag", "relative_intensity": null, "raman_active": true, "kinetic_energy": "Sr 52%, Bi 45%"}, {"frequency_cm-1": 169, "symmetry": "B3u (∥ a)", "relative_intensity": 7, "raman_active": false, "kinetic_energy": "Sr 72%, Bi 26%"}, {"frequency_cm-1": 174, "symmetry": "Ag", "relative_intensity": null, "raman_active": true, "kinetic_energy": "Bi 53%, Sr 47%"}, {"frequency_cm-1": 184, "symmetry": "B3g", "relative_intensity": null, "raman_active": true, "kinetic_energy": "Bi 65%, Sr 34%"}, {"frequency_cm-1": 215, "symmetry": "B2g", "relative_intensity": null, "raman_active": true, "kinetic_energy": "O 100%"}, {"frequency_cm-1": 256, "symmetry": "B1u (∥ c)", "relative_intensity": 0, "raman_active": false, "kinetic_energy": "O 92%"}, {"frequency_cm-1": 273, "symmetry": "B1g", "relative_intensity": null, "raman_active": true, "kinetic_energy": "O 94%"}, {"frequency_cm-1": 310, "symmetry": "B1u (∥ c)", "relative_intensity": 100, "raman_active": false, "kinetic_energy": "O 93%", "motion": "stretches Bi–O"}, {"frequency_cm-1": 333, "symmetry": "Au", "relative_intensity": null, "raman_active": false, "kinetic_energy": "O 100%", "motion": "stretches Bi–O"}, {"frequency_cm-1": 374, "symmetry": "B3u (∥ a)", "relative_intensity": 53, "raman_active": false, "kinetic_energy": "O 88%", "motion": "stretches Bi–O"}, {"frequency_cm-1": 403, "symmetry": "B2g", "relative_intensity": null, "raman_active": true, "kinetic_energy": "O 100%", "motion": "stretches Bi–O"}, {"frequency_cm-1": 406, "symmetry": "B2u (∥ b)", "relative_intensity": 22, "raman_active": false, "kinetic_energy": "O 93%"}, {"frequency_cm-1": 449, "symmetry": "B1g", "relative_intensity": null, "raman_active": true, "kinetic_energy": "O 99%", "motion": "stretches Bi–O"}, {"frequency_cm-1": 483, "symmetry": "B3g", "relative_intensity": null, "raman_active": true, "kinetic_energy": "O 99%", "motion": "stretches Bi–O"}, {"frequency_cm-1": 540, "symmetry": "Ag", "relative_intensity": null, "raman_active": true, "kinetic_energy": "O 99%", "motion": "stretches Bi–O"}, {"frequency_cm-1": 558, "symmetry": "B2u (∥ b)", "relative_intensity": 13, "raman_active": false, "kinetic_energy": "O 97%", "motion": "stretches Bi–O"}]}, "structure": {"cell": {"a": 5.8, "b": 12.925, "c": 5.674}, "sites": [["Sr", "4c", 0, 0.1029, 0.25], ["Bi", "4c", 0, 0.4217, 0.25], ["O", "8e", 0.268, 0, 0], ["Br", "4c", 0, 0.7555, 0.25]], "relaxed_in": "r²SCAN", "starting_structure": "a measured one from the Crystallography Open Database"}, "ground_state": {"method": "r²SCAN", "program": "dft", "energy_above_hull_meV_per_atom": 0, "magnetic_order": "none"}, "notes_on_the_results": {"notes": ["The Born charges, as means over directions and each element's atoms, are 2.68 for Sr, 3.54 for Bi, −2.37 for O and −1.47 for Br. A line's dipole needn't follow from the mean Born charges, since their principal values run from 2.64 to 4.96 for Bi and from −3.31 to −1.48 for O.", "The remaining notes are on the crystal's structure and ground state.", "Without spin–orbit coupling, a wide gap in r²SCAN of an oxide of Bi is typically within about 10% of the measured edge of absorption."]}, "run_times": {"this_property": ["r²SCAN DFPT Γ-point phonons, permittivity and Born charges with their ground state (10 atoms, 48 k-points, further k-points of its own for the field's response): 22 s on 16 vCPUs (AMD EPYC)."]}}